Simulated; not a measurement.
{"title": "The resistivity that dilute Ti adds to Ni2Al3", "method": "Plane-wave PAW DFT in our DFT code, at 570 eV with a Fermi–Dirac smearing of 0.1 eV. In a small cell of 90 sites, r²SCAN relaxed each defect from one or more shaken starts with no symmetry, and the lowest end was searched for lower electronic and magnetic states in each functional but LAK, which is run without spin, and only where r²SCAN finds no moment. A moment that gains under 0.01 eV is dropped. That form, and up to two within 0.2 eV of it, were then relaxed with their symmetry held in a large cell of 180 sites at the crystal's own lattice, which chose between them. The resistivity is that of a lone defect in the infinite metal, to all orders in the large cell's self-consistent potential (on 3×3×3 k-points), and is averaged over its equivalent sites and orientations. One at.% is one defect for each 100 of the crystal's atoms. At the Ni site, a separate search in that small cell began with the guest in holes beside the empty site, or in the place of an unlike neighbour that had moved onto it. A few of its lowest new ends were further starts, and were ranked in the large cell too. One is taken if it's lower by about 0.02 eV or more. At the Ni site, a lower form of another sort, with the guest well off that site or a host atom off its own, is given separately, as a pair. Its gain is from the final runs, while the energies of the next lowest ends are the relaxations', so the two can differ. PBEsol, RPBE and LAK take the same structure, scaled to their own volume of the crystal. It's the cold, dilute limit, with no phonons, clusters or Kondo effect, and with no spin–orbit coupling unless that is named.", "our tests": "In our r²SCAN tests on about ten symmetric defects in six good metals, a denser mesh or a smearing of 0.04 eV changed the resistivity by at most 2%, and a cell of half the size by at most 4% (or 5% for one very weak scatterer). On 28 impurities' places, about twice as many fresh starts of the same kinds found nothing lower by more than about 0.01 eV, but other kinds of start often did. The functionals' spread is no bound on the error. Every guest between the sites also had a separate search, which began with it in a host atom's place. That found a lower form for about one in twelve, all in compounds, and their records give that form or tell of it. About half of all the guests between the sites also had a wider search in VASP, which led to a form lower than ours for about 4% of them, so some of the rest probably have one too. Where H, B, C, N, O, F, P, S, Cl or Ar stands for a host atom, it was also searched from farther off that site. That found a lower form or pair at about one site in five, as their records say. Other guests had that search only in a few roomy hosts. About 600 of the searched sites also had a wider search in VASP, which led to a still lower form or pair at about 4% of them, so some of the rest probably have one too.", "lab check": "This method passed its lab check on elemental metals. The main method differed from the measured residual resistivities of 67 solutes and vacancies, in 12 elemental metals, by 30% on average, where our limit for passing is 35%. The 6 vacancies were off by a factor of 1.6 on average (5 too high), and the 12 solutes in cobalt by a factor of 1.6 on average (11 too low). The worst was a magnetic solute, too low by a factor of 4.9 in r²SCAN, but within a quarter in three other functionals. The main method differed from 6 less certain values, among them Ru's only two, by a factor of 2.3 on average. We found no measurement for Rh, Ir or a compound.", "host": {"formula": "Ni2Al3", "structure": "D513", "space group": "P-3m1 (164)", "a, b and c in r²SCAN, Å": [4.006, 4.006, 4.866]}, "defects": [{"defect": "Ti between the sites", "the added resistivity in the dilute limit, in µΩ·cm per at.%, as a mean over directions": {"r²SCAN": 23.6, "PBEsol": 22.8, "RPBE": 22.8, "LAK": 23.2}, "the methods' range, as % of their mean": 3, "that resistivity along each axis, in r²SCAN": {"a": 19.0, "c": 32.6}, "that resistivity from the small cell, in r²SCAN": {"relaxed": 24.5}, "the relaxed defect, in r²SCAN": {"nearest atoms' distances from it, Å (and those of their sites in the perfect crystal)": ["6 Al at 2.60 (2.42)", "2 Al at 2.73 (2.43)", "6 Ni at 2.80 (2.88)"], "largest move of a host atom, Å": 0.3, "swelling of the crystal at a fixed number of sites, Å³, from the stress": 9.7, "Bader charge, e": 1.07, "host atoms' median Bader charges, e": {"Ni": -2.77}}, "search": {"starts": 1}}, {"defect": "Ti on the Al site 1a", "the added resistivity in the dilute limit, in µΩ·cm per at.%, as a mean over directions": {"r²SCAN": 16.5, "PBEsol": 15.1, "RPBE": 15.0, "LAK": 16.1}, "the methods' range, as % of their mean": 10, "that resistivity along each axis, in r²SCAN": {"a": 14.8, "c": 19.7}, "that resistivity from the small cell, in r²SCAN": {"relaxed": 16.7, "with the host's atoms left on their sites": 16.5}, "the relaxed defect, in r²SCAN": {"nearest atoms' distances from it, Å (and those of their sites in the perfect crystal)": ["6 Ni at 2.43 (2.42)", "6 Al at 2.90 (2.88)"], "largest move of a host atom, Å": 0.03, "swelling of the crystal at a fixed number of sites, Å³, from the stress": 3.2, "Bader charge, e": 1.4, "host atoms' median Bader charges, e": {"Ni": -2.75}}, "search": {"starts": 1}}, {"defect": "Ti on the Al site 2d", "the added resistivity in the dilute limit, in µΩ·cm per at.%, as a mean over directions": {"r²SCAN": 14.9, "PBEsol": 15.3, "RPBE": 14.8, "LAK": 13.5}, "the methods' range, as % of their mean": 12, "that resistivity along each axis, in r²SCAN": {"a": 10.7, "c": 23.5}, "that resistivity from the small cell, in r²SCAN": {"relaxed": 15.1, "with the host's atoms left on their sites": 15.6}, "the relaxed defect, in r²SCAN": {"nearest atoms' distances from it, Å (and those of their sites in the perfect crystal)": ["1 Ni at 2.44 (2.46)", "1 Ni at 2.45 (2.41)", "3 Ni at 2.49 (2.51)", "3 Al at 2.78 (2.73)", "3 Al at 2.90 (2.87)"], "largest move of a host atom, Å": 0.05, "swelling of the crystal at a fixed number of sites, Å³, from the stress": 3.3, "Bader charge, e": 1.39, "host atoms' median Bader charges, e": {"Ni": -2.75}}, "search": {"starts": 1}}, {"defect": "Ti on the Ni site", "the added resistivity in the dilute limit, in µΩ·cm per at.%, as a mean over directions": {"r²SCAN": 50.0, "PBEsol": 47.9, "RPBE": 47.6, "LAK": 55.9}, "the methods' range, as % of their mean": 16, "that resistivity along each axis, in r²SCAN": {"a": 40.5, "c": 69.1}, "that resistivity from the small cell, in r²SCAN": {"relaxed": 50.4, "with the host's atoms left on their sites": 54.0}, "the relaxed defect, in r²SCAN": {"nearest atoms' distances from it, Å (and those of their sites in the perfect crystal)": ["1 Al at 2.49 (2.33)", "3 Al at 2.59 (2.39)", "1 Al at 2.60 (2.54)", "3 Ni at 2.61 (2.67)", "3 Al at 2.72 (2.56)"], "largest move of a host atom, Å": 0.24, "distance from the site's middle, Å": 0.09, "swelling of the crystal at a fixed number of sites, Å³, from the stress": 13.6, "Bader charge, e": 0.85, "host atoms' median Bader charges, e": {"Ni": -2.77}}, "search": {"starts": 1}, "doubts": ["Some of these results are doubtful; see the notes after them."], "notes_on_the_results": {"doubts": ["In r²SCAN it's only metastable, since the same atoms are 0.98 eV lower as a pair: Ti in a hole 3.0 Å from a vacancy on the Ni site."]}}], "lower pairs": [{"defect": "Ti in a hole 3.0 Å from a vacancy on the Ni site", "the added resistivity in the dilute limit, in µΩ·cm per at.%, as a mean over directions": {"r²SCAN": 37.0, "PBEsol": 35.2, "RPBE": 35.1, "LAK": 36.0}, "the methods' range, as % of their mean": 5, "its energy less that of Ti on the Ni site, which has the same atoms, eV": {"r²SCAN": -0.98, "PBEsol": -0.94, "RPBE": -0.83}, "that resistivity along each axis, in r²SCAN": {"a": 29.3, "c": 52.4}, "that resistivity from the small cell, in r²SCAN": {"relaxed": 37.5, "with the host's atoms left on their sites": 49.1}, "the relaxed defect, in r²SCAN": {"nearest atoms' distances from it, Å (and those of their sites in the perfect crystal)": ["2 Al at 2.58 (2.37)", "1 Al at 2.59 (2.41)", "1 Al at 2.59 (2.44)", "2 Al at 2.62 (2.48)", "1 Al at 2.70 (2.33)", "1 Ni at 2.71 (2.79)", "2 Ni at 2.75 (2.84)", "1 Al at 2.76 (2.54)", "2 Ni at 2.83 (2.93)"], "largest move of a host atom, Å": 0.37, "distance from the site's middle, Å": 2.98, "swelling of the crystal at a fixed number of sites, Å³, from the stress": 8.9, "Bader charge, e": 0.99, "host atoms' median Bader charges, e": {"Ni": -2.77}}, "search": {"starts": 2, "of which ended in this form": 1, "next lowest ends, in r²SCAN": [{"eV higher, in the large cell": 0.97, "nearest atoms": {"Al": 8, "Ni": 3}, "shortest distance, Å": 2.49}]}, "doubts": ["Some of these results are doubtful; see the notes after them."], "notes_on_the_results": {"doubts": ["In r²SCAN the pair is hardly bound, if at all, as its energy is +0.12 eV against two separate defects, Ti between the sites and a vacancy on the Ni site."]}}], "where it sits": {"about": "Each place's energy over the lowest one's, in eV, with any host atom that it replaces returned to the crystal. Vibrations are left out, and this doesn't say how much dissolves. The energies depend on the host's chemical potentials, and are given at the two outer bounds, where one of its own point defects costs nothing. A compound that forms a second phase first can stop an eV or more short of either. A functional is left out if those defects lack it, or if in it they would form by themselves. A place that is lowest at both bounds is lowest at any composition, and otherwise these don't settle it.", "at the bound that is rich in Ni": {"between the sites": {"r²SCAN": 0.0, "PBEsol": 0.0, "RPBE": 0.0}, "on the Al site 1a": {"r²SCAN": 0.2, "PBEsol": 0.31, "RPBE": 0.23}, "on the Al site 2d": {"r²SCAN": 0.25, "PBEsol": 0.37, "RPBE": 0.26}, "on the Ni site": {"r²SCAN": 2.51, "PBEsol": 2.31, "RPBE": 2.15}, "in a hole 3.0 Å from a vacancy on the Ni site": {"r²SCAN": 1.53, "PBEsol": 1.37, "RPBE": 1.32}}, "at the bound that is rich in Al": {"between the sites": {"r²SCAN": 0.0, "PBEsol": 0.0, "RPBE": 0.0}, "on the Al site 1a": {"r²SCAN": 0.85, "PBEsol": 0.92, "RPBE": 0.83}, "on the Al site 2d": {"r²SCAN": 0.91, "PBEsol": 0.98, "RPBE": 0.86}, "on the Ni site": {"r²SCAN": 1.52, "PBEsol": 1.39, "RPBE": 1.25}, "in a hole 3.0 Å from a vacancy on the Ni site": {"r²SCAN": 0.54, "PBEsol": 0.46, "RPBE": 0.43}}, "halfway between those": {"between the sites": {"r²SCAN": 0.0, "PBEsol": 0.0, "RPBE": 0.0}, "on the Al site 1a": {"r²SCAN": 0.53, "PBEsol": 0.61, "RPBE": 0.53}, "on the Al site 2d": {"r²SCAN": 0.58, "PBEsol": 0.67, "RPBE": 0.56}, "on the Ni site": {"r²SCAN": 2.01, "PBEsol": 1.85, "RPBE": 1.7}, "in a hole 3.0 Å from a vacancy on the Ni site": {"r²SCAN": 1.03, "PBEsol": 0.91, "RPBE": 0.87}}}, "series": ["The resistivity of Ti between the sites in conductors for wiring", "The resistivity of foreign atoms between the sites of Ni2Al3", "The resistivity of Ti in place of an atom in conductors for wiring", "The resistivity of foreign atoms on the Al site 1a of Ni2Al3", "The resistivity of foreign atoms on the Al site 2d of Ni2Al3", "The resistivity of foreign atoms on the Ni site of Ni2Al3", "The resistivity of Ti paired with a vacancy or a displaced atom in conductors for wiring"], "structures, in r²SCAN": {"crystal": {"primitive vectors, Å": [[4.0062, 0.0, 0.0], [-2.0031, 3.4695, 0.0], [0.0, 0.0, 4.866]], "atoms, Å": ["Al 0 0 0", "Al 0 2.313 3.1547", "Al 2.0031 1.1565 1.7113", "Ni 0 2.313 0.7111", "Ni 2.0031 1.1565 4.1549"], "supercell, in primitive vectors": [[0, 0, 3], [2, 4, 1], [-2, 2, -1]]}, "Ti between the sites": {"place in the crystal, Å": [0.0, 0.0, 2.433], "nearest atoms, from there": ["Ti 0 0 0", "Al 0 2.486 0.743", "Al 2.153 1.243 -0.743", "Al 2.153 -1.243 0.743", "Al -2.153 -1.243 0.743", "Al 0 -2.486 -0.743", "Al -2.153 1.243 -0.743", "Al 0 0 -2.731", "Al 0 0 2.731", "Ni 0 2.243 -1.684", "Ni 1.943 1.122 1.684", "Ni 1.943 -1.122 -1.684", "Ni -1.943 -1.122 -1.684", "Ni 0 -2.243 1.684", "Ni -1.943 1.122 1.684", "Ni 0 2.328 3.158", "Ni 2.016 1.164 -3.158", "Ni 2.016 -1.164 3.158", "Ni -2.016 -1.164 3.158", "Ni 0 -2.328 -3.158", "Ni -2.016 1.164 -3.158"]}, "Ti on the Al site 1a": {"place in the crystal, Å": [0.0, 0.0, 0.0], "nearest atoms, from there": ["Ti 0 0 0", "Ni 0 2.323 0.715", "Ni 2.011 1.161 -0.715", "Ni 2.011 -1.161 0.715", "Ni -2.011 -1.161 0.715", "Ni 0 -2.323 -0.715", "Ni -2.011 1.161 -0.715", "Al 2.027 1.171 1.716", "Al 0 2.341 -1.716", "Al 2.027 -1.171 -1.716", "Al 0 -2.341 1.716", "Al -2.027 -1.171 -1.716", "Al -2.027 1.171 1.716", "Al 0 2.31 3.151", "Al 2 1.155 -3.151", "Al 2 -1.155 3.151", "Al -2 -1.155 3.151", "Al 0 -2.31 -3.151", "Al -2 1.155 -3.151", "Al 4.012 0 0", "Al 2.006 3.474 0", "Al -2.006 3.474 0", "Al 2.006 -3.474 0", "Al -2.006 -3.474 0", "Al -4.012 0 0"]}, "Ti on the Al site 2d": {"place in the crystal, Å": [0.0, 2.313, 3.155], "nearest atoms, from there": ["Ti 0 0 0.014", "Ni 0 0 -2.423", "Ni 0 0 2.463", "Ni 1.979 -1.143 0.993", "Ni 0 2.285 0.993", "Ni -1.979 -1.143 0.993", "Al 2.041 -1.178 -1.467", "Al 0 2.357 -1.467", "Al -2.041 -1.178 -1.467", "Al 2.018 1.165 1.738", "Al 0 -2.33 1.738", "Al -2.018 1.165 1.738", "Al 2.001 1.155 -3.128", "Al 0 -2.311 -3.128", "Al -2.001 1.155 -3.128", "Al 3.999 0.015 0.001", "Al 2.012 3.456 0.001", "Al -2.012 3.456 0.001", "Al 1.987 -3.471 0.001", "Al -1.987 -3.471 0.001", "Al -3.999 0.015 0.001", "Al 2.007 -1.159 3.429", "Al 0 2.317 3.429", "Al -2.007 -1.159 3.429", "Ni 2 -1.155 -3.878", "Ni 0 2.31 -3.878", "Ni -2 -1.155 -3.878"]}, "Ti on the Ni site": {"place in the crystal, Å": [0.0, 2.313, 0.711], "nearest atoms, from there": ["Ti 0 0 -0.091", "Al 0 0 2.504", "Al 0 0 -2.585", "Al 2.128 1.229 -0.905", "Al 0 -2.458 -0.905", "Al -2.128 1.229 -0.905", "Ni 1.958 -1.131 -1.385", "Ni 0 2.261 -1.385", "Ni -1.958 -1.131 -1.385", "Al 2.135 -1.232 1.066", "Al 0 2.465 1.066", "Al -2.135 -1.232 1.066", "Ni 4.002 0 0.001", "Ni 2.001 3.466 0.001", "Ni -2.001 3.466 0.001", "Ni 2.001 -3.466 0.001", "Ni -2.001 -3.466 0.001", "Ni -4.002 0 0.001", "Ni 2.017 -1.165 3.47", "Ni 0 2.329 3.47", "Ni -2.017 -1.165 3.47", "Al 2.043 -1.179 -3.875", "Al 0 2.359 -3.875", "Al -2.043 -1.179 -3.875", "Al 4.012 -2.316 -0.75", "Al 0 4.633 -0.75", "Al -4.012 -2.316 -0.75"]}, "Ti in a hole 3.0 Å from a vacancy on the Ni site": {"place of the site that lost its atom, Å": [0.0, 2.313, 0.711], "nearest atoms, from there": ["Al 0 0.042 -2.366", "Al 1.967 1.159 -0.78", "Al -1.967 1.159 -0.78", "Al 0 -2.242 -0.935", "Al 0 0.161 2.443", "Al 2.138 -1.111 0.973", "Al -2.138 -1.111 0.973", "Al 0 2.464 0.988", "Ni 0 2.349 -1.426", "Ni 2.039 -1.149 -1.444", "Ni -2.039 -1.149 -1.444", "Ti 0 -2.357 1.826", "Ni 1.925 -3.42 0.044", "Ni -1.925 -3.42 0.044", "Ni 3.983 0.011 -0.007", "Ni -3.983 0.011 -0.007", "Ni 1.995 3.464 -0.005", "Ni -1.995 3.464 -0.005", "Ni 1.935 -1.193 3.398", "Ni -1.935 -1.193 3.398", "Ni 0 2.321 3.425", "Al 1.986 -1.148 -3.867", "Al -1.986 -1.148 -3.867", "Al 0 2.309 -3.867", "Al 2.175 -3.58 2.468", "Al -2.175 -3.58 2.468", "Al 0 -4.806 0.979", "Al 0 -2.312 4.523", "Ni 0 -4.557 3.413"]}}, "run_times": ["r²SCAN relaxation of the perfect crystal in our DFT code (5 atoms): 13 s on 8 vCPUs (AMD EPYC).", "r²SCAN relaxations from several starts, without symmetry, in our DFT code, 5 runs (90 to 91 atoms): 359 to 915 s each on 16 vCPUs (AMD EPYC, Intel Xeon 6975P-C).", "r²SCAN search for lower electronic states in our DFT code, 5 runs (90 to 91 atoms): 333 to 977 s each on 16 vCPUs (AMD EPYC, Intel Xeon).", "PBEsol stresses of the perfect crystal, for its volume, in our DFT code (5 atoms): 15 s on 8 vCPUs (AMD EPYC).", "PBEsol search for lower electronic states in our DFT code, 5 runs (90 to 91 atoms): 176 to 306 s each on 16 vCPUs (AMD EPYC, AMD EPYC 9755, Intel Xeon 6975P-C).", "RPBE stresses of the perfect crystal, for its volume, in our DFT code (5 atoms): 14 s on 8 vCPUs (AMD EPYC).", "RPBE search for lower electronic states in our DFT code, 5 runs (90 to 91 atoms): 149 to 266 s each on 16 vCPUs (AMD EPYC, AMD EPYC 9755).", "r²SCAN relaxation in our DFT code, 5 runs (180 to 181 atoms): 62 to 546 s each on 16 vCPUs (AMD EPYC, Intel Xeon, Intel Xeon 6975P-C).", "r²SCAN residual resistivity in our DFT code, 14 runs (90 to 181 atoms): 48 to 542 s each on 16 vCPUs (AMD EPYC, AMD EPYC 9R45, Intel Xeon, Intel Xeon 6975P-C, Intel Xeon Platinum 8488C).", "PBEsol residual resistivity in our DFT code, 5 runs (180 to 181 atoms): 92 to 540 s each on 16 vCPUs (AMD EPYC 9R45, Intel Xeon).", "RPBE residual resistivity in our DFT code, 5 runs (180 to 181 atoms): 96 to 201 s each on 16 vCPUs (AMD EPYC, Intel Xeon).", "LAK stresses of the perfect crystal, for its volume, in our DFT code (5 atoms): 19 s on 8 vCPUs (AMD EPYC).", "LAK residual resistivity in our DFT code, 5 runs (180 to 181 atoms): 250 to 427 s each on 16 vCPUs (AMD EPYC, AMD EPYC 9755, Intel Xeon).", "r²SCAN single point on the perfect supercell in our DFT code, 2 runs (90 to 180 atoms): 17 to 19 s each on 16 vCPUs (AMD EPYC).", "PBEsol single point on the perfect supercell in our DFT code (180 atoms): 18 s on 16 vCPUs (AMD EPYC).", "RPBE single point on the perfect supercell in our DFT code (180 atoms): 15 s on 16 vCPUs (AMD EPYC).", "r²SCAN stresses of the perfect crystal, for its volume, in our DFT code (5 atoms): 42 s on 8 vCPUs (Intel Xeon)."]}